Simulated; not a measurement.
{"formula": "HfPt3", "space_group": "Pm-3m", "property": "Bader charges", "method": {"name": "r²SCAN, with Bader's analysis of the density", "program": "our DFT code", "known_error": "In our tests on over 100 crystals, our DFT code's and VASP's mean charges of an element differed by 0.01 e in the median, and by about 0.3 e at most, in perchlorates, where our DFT code's match a calculation with all the electrons."}, "notes": ["A Bader charge is not an oxidation state: in a salt it's usually smaller, and in an alloy it also counts how the atoms share the space.", "Our own script averages the atoms' charges, and gives any maximum of the density on a bond between two like atoms of a non-metal or metalloid to those atoms.", "Electrons between the atoms, as in an electride, count as an atom's unless the density has a maximum there.", "The values leave out spin–orbit coupling."], "values": {"mean_charges_e": {"Hf": 2.01, "Pt": -0.67}, "mean_basin_volumes_Å3": {"Hf": 11.4, "Pt": 17.6}}, "structure": {"cell": {"a": 4.007}, "sites": [["Hf", "1a", 0, 0, 0], ["Pt", "3c", 0, 0.5, 0.5]], "relaxed_in": "r²SCAN", "starting_structure": "a calculated one from the Open Quantum Materials Database"}, "ground_state": {"method": "r²SCAN", "program": "our DFT code", "energy_above_hull_meV_per_atom": 0, "magnetic_order": "none"}, "run_times": {"this_property": ["Our DFT code, r²SCAN single point with Bader charges (4 atoms, 3,456 k-points): 14 s on 4 vCPUs (Intel Xeon)."]}}